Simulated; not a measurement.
{"fragment": "CCCC", "formula": "C4", "face": "Ru(10-15)", "about": "Part of a network of reactions for the thermal atomic layer deposition of Ru on itself. The slab was cut from the crystal at rev-vdW-DF2's lattice (a = 2.711, c = 4.276 Å), and is 7.2 Å thick, with its lowest 50% of atoms held. It has narrow (0001) terraces, between steps of both close-packed sorts. In rev-vdW-DF2's tests of this slab with Cl, CO and an adatom, a finer k-mesh than the energies' moved an energy of adsorption by up to 0.01 eV (0.6%), a wider cell (where the site was the same) by 0.01 eV (0.6%), and more held layers by 0.13 eV (7.0%), where the percentages are of those energies' mean size.", "method": "Plane-wave PAW DFT. rev-vdW-DF2 made the structures and vibrations, from starts that learned potentials proposed, and r²SCAN+rVV10, optB88-vdW and RPBE are single points on those structures. optB88-vdW is close kin to rev-vdW-DF2, so their agreement shows little, and RPBE has no dispersion, so it binds large fragments too weakly. A star marks what is adsorbed. Each fragment is alone in its cell on a clean face, where a film that grows is crowded and rough. Energies are electronic, with no zero-point energy unless they say so. The slab is Ru80, with its lowest 40 atoms held, in a cell of 1.35 nm² by 22.5 Å, with a dipole correction. Its k-mesh is 2×2 shifted for structures and 3×3 for energies, which are extrapolated from a Gaussian smearing of 0.2 eV. Each energy had a search for lower electronic states. rev-vdW-DF2's also tested for a magnet, and the other methods have spin only where it found one. Free molecules and solids were relaxed in rev-vdW-DF2 too, in cells and meshes of their own, and each method has one cutoff for them and the slab. Atoms count as bonded within 1.22 times the sum of their covalent radii plus 0.1 Å, and hollows of different stacking aren't told apart. Wavenumbers are with the slab held still, so by the reduced mass the stretch of a bond to one of its atoms is too low, by up to about half where that atom is much the lighter.", "search": "The learned potential PET-MAD relaxed 112 starts, which were made by docking it at random sites. It then tried 64 changes to the lowest. Another learned potential relaxed 144 more starts. DFT relaxed 2 of the proposed structures.", "known_errors": ["Against 9 binding energies of H, O and small molecules on Ru, Rh and Ir, derived from measurements, the mean absolute error was 0.33 eV (29% of the mean size) in rev-vdW-DF2, 0.49 (43%) in r²SCAN+rVV10, 0.33 (29%) in optB88-vdW and 0.29 (25%) in RPBE. In rev-vdW-DF2, all of them were too strong. RPBE's error is mostly that of NH₃ and two alkanes, which it binds too weakly or not at all. In rev-vdW-DF2, 7 differences between them of over 0.2 eV (0.61 on average) were 25% off, and 100% had the right sign. So rev-vdW-DF2 missed our pass mark (0.2 eV and 25%, with differences under 50% off and 85% right in sign). Trends between faces are barely tested. No measured case had a halogen, a precursor or a large ligand, or was on Mo or a compound.", "No measured case had B, Si, P, a bare cluster or a C–C scission, and the error in an energy of formation grows with each atom.", "A random 75 early fragments were searched again, about three times as hard and from another seed. In rev-vdW-DF2 that found a state over 0.1 eV lower (3% of a mean formation energy) in 6 of them, by at most 0.8 eV. The larger ones among them had had about 50 to 65 starts on PET-MAD, where later ones have 112."], "formation_energy_eV": {"reaction": "4 CH4(g) → CCCC* + 8 H2(g)", "rev-vdW-DF2": 4.96, "r²SCAN+rVV10": 5.51, "optB88-vdW": 5.26, "RPBE": 6.44, "range": "1.48 eV, 27% of their mean size (0.55 eV without RPBE)", "signs": "agree"}, "formation_energy_per_atom_eV": {"rev-vdW-DF2": 1.24, "r²SCAN+rVV10": 1.38, "optB88-vdW": 1.32, "RPBE": 1.61}, "in_rev-vdW-DF2": {"bonded": "C to 4 Ru (×2); C to 2 Ru (×2)", "bonds_to_the_slab_Å": {"C1–Ru(s)": [2.06, 2.19, 2.21, 2.29], "C2–Ru(s)": [2.09, 2.16], "C3–Ru(s)": [2.09, 2.16], "C4–Ru(s)": [2.06, 2.19, 2.21, 2.29]}, "own_bonds_Å": {"C1–C2": 1.43, "C2–C3": 1.47, "C3–C4": 1.43}, "bader_charge_e": -1.5, "bader_charges_e": {"C1": -0.52, "C2": -0.23, "C3": -0.23, "C4": -0.52}, "work_function_eV": {"clean": 4.87, "with_it": 5.0}, "d_band_centre_of_the_bonded_atoms_when_clean_eV": -1.45, "largest_move_of_a_slab_atom_Å": 0.12, "wavenumbers_cm-1": "263 268 289 362 399 420 508 567 673 924 1077 1139", "poses_and_their_eV_above_it_on_the_structures_mesh": [["C to 4 Ru (×2); C to 2 Ru (×2)", 0.0], ["C to 4 Ru; C to 2 Ru; C to 3 Ru (×2)", 0.43]], "structure_Å": "C1 0.00 0.00 0.19; C2 -1.14 -0.83 0.46; C3 -0.98 -2.29 0.45; C4 0.31 -2.87 0.19; Ru(s) -0.74 1.22 -1.47; Ru(s) -0.44 -1.50 -1.48; Ru(s) 1.49 1.40 -0.11; Ru(s) 1.79 -1.25 -0.12; Ru(s) -2.86 -0.39 -0.65; Ru(s) -2.57 -3.09 -0.64; Ru(s) -0.15 -4.22 -1.47; Ru(s) 2.06 -3.91 -0.11"}, "run_times": ["a search for a fragment's poses with the learned potential PET-MAD (84 atoms): 549 s on 16 vCPUs (Intel Xeon).", "relaxations with a learned potential, and not DFT (84 atoms): 17 s on one shared H100.", "rev-vdW-DF2 relaxation of a slab, 3 runs (80 to 84 atoms): 45 to 139 s each on 16 vCPUs (AMD EPYC).", "rev-vdW-DF2 single point on a slab, with a search for lower electronic states, 3 runs (80 to 84 atoms): 29 to 436 s each on 16 vCPUs (AMD EPYC).", "r²SCAN+rVV10 single point on a slab, with a search for lower electronic states, 2 runs (80 to 84 atoms): 156 to 192 s each on 16 vCPUs (AMD EPYC).", "optB88-vdW single point on a slab, with a search for lower electronic states, 2 runs (80 to 84 atoms): 54 to 91 s each on 16 vCPUs (AMD EPYC).", "RPBE single point on a slab, with a search for lower electronic states, 2 runs (80 to 84 atoms): 37 to 54 s each on 16 vCPUs (AMD EPYC).", "rev-vdW-DF2 force constants of an adsorbate by finite differences in the DFT code (84 atoms): 1,530 s on 16 vCPUs (Intel Xeon)."]}